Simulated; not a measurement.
{"formula": "CaBiAuSe3", "space_group": "P2_1/m", "property": "Mössbauer parameters", "of": {"nucleus": "197Au"}, "method": {"name": "r²SCAN+rVV10", "program": "dft", "known_error": "Those of linear gold(I) were 11 to 38% too small, and those of square-planar gold(III) up to 1.9 mm/s off, most of all where the measured one is near zero."}, "notes": ["Spin–orbit coupling is left out, which can move the gradients at and beside Bi and Au. In our tests it moved some heavy elements' by next to nothing, and Bi's in Bi₂Se₃ by over half."], "caution": "The crystal's structure or ground state is in some doubt; see the notes after the results.", "values": {"sites": {"Au": {"isomer_shift_mm_per_s": null, "quadrupole_splitting_mm_per_s": 3.44, "Vzz_1e21_V_per_m2": 32.1, "asymmetry": 0.25, "Vzz_axis": "at 90° to its shortest bond (to Se)"}}}, "structure": {"cell": {"a": 8.138, "b": 3.989, "c": 10.078, "beta": 116.69}, "sites": [["Ca", "2e", 0.2662, 0.25, 0.2431], ["Bi", "2e", 0.7435, 0.25, 0.1645], ["Au", "2e", 0.1122, 0.25, 0.499], ["Se", "2e", 0.0516, 0.25, 0.8936], ["Se", "2e", 0.5467, 0.25, 0.8604], ["Se", "2e", 0.6828, 0.25, 0.4992]], "relaxed_in": "r²SCAN+rVV10", "starting_structure": "a guess, made by putting other elements into a known structure and scaling its cell"}, "ground_state": {"method": "r²SCAN+rVV10", "program": "dft", "energy_above_hull_meV_per_atom": 95, "magnetic_order": "none"}, "notes_on_the_results": {"notes": ["The parameters are for atoms at rest. Velocities are for the γ ray of 77.3 keV. The splitting has the sign of eQVzz, for the ground level's tabulated quadrupole moment Q of +547 mb (Stone, IAEA, INDC(NDS)-0833, 2021).", "At Au the isomer shift comes out as +1.75 mm/s.", "By Löwdin's projections in the DFT code, Au's d orbitals hold 9.63 electrons, and dxy + dx²−y² − (dxz + dyz)/2 − dz² is −0.17, with z along the axis of Vzz. These counts move charge from anions to cations, so they compare only between sites with like neighbours, and to about 0.03 electron. A positive imbalance makes Vzz more positive, but uneven p orbitals, which aren't counted, often outweigh it.", "The isomer shift is against a source in Pt, from the density at the nucleus by a straight line that is fitted to the measured shifts of 12 sites. It misses those by nearly a fifth of their range, so the shift isn't given as a value.", "The remaining notes are on the crystal's structure and ground state.", "The crystal's relaxation moved far from the starting structure."]}, "run_times": {"this_property": ["r²SCAN+rVV10 single point with electric field gradients (12 atoms, 672 k-points): 26 s on 16 vCPUs (Intel Xeon).", "r²SCAN+rVV10 single point with electric field gradients on a coarser k-mesh as a check (12 atoms, 320 k-points): 64 s on 4 vCPUs (Intel Xeon).", "r²SCAN+rVV10 single point (12 atoms, 320 k-points): 25 s on 16 vCPUs (AMD EPYC).", "Together these used 18 vCPU-minutes."]}}